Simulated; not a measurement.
{"material": "amorphous SiO₂/largely crystalline HfO₂ with an oxide layer of 75% Nb and 25% Lu", "family": "dipole layers between amorphous silica and largely crystalline hafnia", "design": {"dopant": "Lu", "codopant": "Nb", "share": 75}, "added_cations_1e14_per_cm2": {"Lu": 1.81, "Nb": 5.44}, "method": "Learned potentials made this structure. NEP89 quenched the two films, and PET-MAD relaxed them, and then, with every mass set to 25 u, melted the middle of the stack at 5000 K, held it at 3200 K for 4.5 ps, cooled it to 1400 K in 9 ps and then to 100 K, and relaxed it. r²SCAN at 500 eV (PAW, Γ point, dipole correction) then relaxed it for up to 12 steps, towards 0.12 eV/Å. Atoms tagged 0 stayed where the potentials put them, and those tagged 2 moved as one body. The undoped stacks' and crystalline oxides' values were calculated beforehand in the DFT code, with the same PAW files. A threshold shift is the vacuum step of a blank, which is the same stack with a layer of HfO₂, less this stack's.", "check_against_measurements": "This method missed its check: for six elements, differences between mean shifts were 0.32 V off, where 0.25 was allowed and predicting no change gives 0.44. That supports a large change's direction, and not its size. The other quantities are unchecked. No measured shift was compared for Lu. No measured shift was compared for Nb.", "limits": "There is no silicon channel, gate metal or fixed charge, and the layer was put at the interface by hand. The potentials have no explicit long-range electrostatics. PET-MAD's energies favour large dipoles more than r²SCAN's do, so it probably exaggerates differences between layers. The slab's free faces can set its gap. The melt's height is fixed by an assumed volume for each oxide, which the added thickness mostly repeats.", "note": "This is one small glass. Its step scatters from glass to glass by 0.6 to 1.2 V, depending on the layer, so only the mean of many is a prediction. A state's shares are as the DFT code divides it among the atoms, and another division would give other shares.", "zero_of_the_shifts": "The blank only adds HfO₂ to HfO₂, which should shift nothing, yet its vacuum step lies 0.26 ± 0.05 V from that of the stack with no layer, for an unknown cause. So the zero of these shifts is unsure by about that much, and those from the blank were mostly more negative than the measured ones. This layer's mean shift is negative from the blank and positive from the stack with no layer, so the calculation doesn't show which way it moves a threshold.", "threshold_shift_of_all_cells_V": {"mean": -0.07, "standard_error": 0.066, "cells": 128, "mean_from_the_stack_with_no_layer": 0.194}, "r2SCAN": {"vacuum_step_hafnia_less_silica_eV": -2.439, "slab_gap_eV": 2.599, "highest_filled_state_shares": {"O": 0.94, "Si": 0.03, "Hf": 0.0, "Nb": 0.0, "Lu": 0.03}, "lowest_empty_state_shares": {"O": 0.33, "Si": 0.0, "Hf": 0.07, "Nb": 0.6, "Lu": 0.0}, "threshold_shift_V": 1.15, "largest_force_left_eV_per_angstrom": 0.883, "dopants": {"Lu": {"effective_coordination_number": 4.54, "oxygen_bond_angstrom": 2.187, "share_of_its_oxygens_on_Si": 0.62, "share_of_its_oxygens_on_Hf": 0.25}, "Nb": {"effective_coordination_number": 5.01, "oxygen_bond_angstrom": 1.95, "share_of_its_oxygens_on_Si": 0.07, "share_of_its_oxygens_on_Hf": 0.7}}, "Si_O_Si_bridges": 44, "oxygens_on_one_Si": 8, "O_O_bonds": 0}, "structure_from_the_learned_potentials": {"cell_angstrom": [10.5, 10.5, 30.0], "elements": "O O O Si O Si Si Si Si O O O Si O O Si O O Si O Si O O Si O Si O Si O Si O O O O O Si O O Si O Si O O O O O O Si O O O O O O O Si O Si Si Si Si O Si O O O O O Si O O O O Hf O Hf Hf O O O O O O O O O Hf Hf O O O Hf O Hf O O O O Hf O Hf O O O Hf O Hf Hf O O O O Hf Hf Hf O Hf Hf O Hf O O O Hf Hf Hf O O O Hf O Hf O O O O O O O O Hf O O O Nb O O O O O O O O O O Lu Nb O O O Lu Nb Nb O O Nb Nb O O O", "tags": "10100111100101111100001100001000111111010101001000010001111010110101010022122122122221112121112222212211211121221221111211112212122111212111122211111111111111111111111111", "positions_angstrom": [[3.121, 5.482, 10.244], [8.64, 5.703, 7.742], [1.978, 9.712, 9.185], [5.654, 4.928, 6.932], [6.681, 10.021, 9.041], [5.988, 0.918, 9.259], [0.676, 5.464, 12.338], [3.494, 5.845, 11.814], [1.724, 4.958, 9.541], [6.353, 4.644, 8.378], [8.553, 8.902, 7.623], [10.301, 4.398, 13.204], [1.719, 0.686, 8.723], [7.002, 1.867, 9.996], [6.014, 1.287, 15.943], [9.356, 0.251, 11.388], [4.598, 0.712, 9.994], [0.256, 10.37, 12.047], [2.967, 1.622, 6.153], [2.766, 3.223, 5.842], [8.082, 9.222, 9.121], [2.188, 3.916, 8.211], [7.791, 8.081, 10.26], [9.572, 4.129, 14.584], [8.873, 7.211, 5.594], [7.969, 4.474, 8.588], [9.904, 9.843, 5.582], [2.728, 4.519, 6.796], [0.105, 6.918, 12.838], [0.227, 0.651, 6.123], [0.451, 7.987, 6.964], [4.494, 1.259, 5.66], [6.669, 3.162, 12.084], [9.191, 10.229, 9.825], [8.259, 4.165, 10.16], [2.648, 8.324, 9.556], [2.062, 1.457, 10.185], [5.879, 9.089, 11.928], [8.563, 2.838, 6.2], [8.55, 0.591, 16.279], [8.208, 5.837, 6.171], [3.99, 2.295, 11.902], [2.876, 1.287, 7.748], [8.217, 9.906, 12.202], [8.455, 3.114, 7.814], [5.592, 3.574, 6.066], [2.252, 5.463, 12.776], [9.53, 8.482, 6.41], [0.432, 0.506, 7.739], [6.58, 5.996, 6.124], [1.726, 0.815, 5.461], [1.791, 7.804, 10.803], [4.114, 5.325, 7.057], [0.811, 6.047, 8.75], [7.326, 1.817, 5.785], [7.416, 8.533, 11.822], [3.352, 10.071, 11.879], [3.423, 1.045, 11.024], [4.389, 8.757, 11.533], [1.43, 6.865, 7.498], [5.116, 3.348, 12.479], [1.761, 5.754, 6.347], [7.808, 2.806, 10.987], [0.734, 4.73, 10.841], [8.563, 4.352, 5.515], [3.911, 7.38, 12.287], [5.712, 1.647, 7.899], [4.221, 8.465, 9.961], [5.797, 2.002, 6.328], [7.692, 7.384, 12.875], [2.737, 7.598, 8.128], [9.898, 2.016, 5.819], [8.24, 3.033, 22.725], [9.713, 10.032, 24.11], [5.084, 3.13, 14.087], [9.715, 3.032, 24.11], [1.876, 8.282, 23.007], [9.488, 1.408, 20.307], [0.509, 4.78, 24.478], [2.989, 6.532, 22.722], [1.351, 2.914, 18.564], [5.71, 6.534, 22.528], [8.568, 1.283, 24.538], [3.317, 4.782, 24.536], [8.238, 6.535, 22.726], [6.086, 3.838, 16.476], [7.81, 7.388, 19.277], [2.384, 4.887, 18.776], [0.508, 8.282, 24.48], [1.582, 1.146, 20.859], [5.709, 10.032, 22.529], [0.508, 2.97, 20.374], [1.868, 4.42, 20.746], [4.576, 7.652, 18.341], [0.462, 3.031, 22.522], [5.757, 1.281, 24.485], [2.991, 3.032, 22.722], [8.568, 8.284, 24.539], [4.463, 3.031, 24.112], [6.884, 4.138, 20.618], [7.126, 1.283, 23.014], [3.316, 1.283, 24.535], [1.051, 0.813, 16.208], [9.302, 5.441, 15.556], [7.128, 4.783, 23.012], [6.873, 1.425, 20.953], [0.698, 7.818, 18.731], [6.128, 10.16, 20.181], [0.46, 10.031, 22.523], [1.527, 9.034, 20.313], [0.46, 6.532, 22.523], [8.569, 4.784, 24.538], [10.178, 10.035, 20.546], [7.124, 8.283, 23.015], [1.878, 4.78, 23.007], [4.375, 1.134, 20.45], [9.651, 5.1, 17.729], [6.657, 9.973, 16.772], [4.539, 9.112, 16.796], [4.46, 10.031, 24.113], [4.337, 9.124, 19.852], [7.101, 0.517, 18.606], [5.985, 2.879, 18.748], [7.947, 2.599, 19.539], [1.877, 1.282, 23.006], [9.714, 6.532, 24.11], [5.859, 6.546, 19.465], [5.758, 4.781, 24.482], [1.469, 8.74, 17.033], [4.461, 6.53, 24.112], [5.712, 3.031, 22.528], [7.633, 2.494, 16.029], [10.396, 3.052, 15.505], [7.495, 8.62, 15.747], [3.316, 8.282, 24.534], [9.558, 8.161, 20.206], [0.508, 1.283, 24.478], [4.257, 4.55, 19.646], [10.188, 9.005, 15.041], [1.162, 4.769, 16.922], [5.137, 3.034, 20.596], [2.988, 10.032, 22.723], [8.237, 10.033, 22.726], [5.756, 8.282, 24.487], [10.177, 10.105, 16.499], [0.526, 5.844, 19.034], [8.616, 3.152, 17.606], [2.709, 6.983, 18.753], [7.129, 8.578, 20.863], [2.661, 3.223, 15.005], [4.723, 5.942, 17.272], [4.74, 4.875, 12.147], [3.577, 1.076, 15.906], [3.475, 3.505, 17.307], [2.548, 9.253, 14.492], [1.324, 8.734, 12.642], [2.824, 9.851, 16.137], [8.164, 3.366, 14.391], [7.658, 5.517, 18.241], [6.56, 8.639, 18.351], [8.808, 7.419, 14.573], [2.913, 10.478, 19.949], [4.502, 2.751, 15.811], [10.187, 9.871, 18.444], [9.042, 1.881, 11.5], [5.834, 4.849, 18.316], [1.578, 2.948, 16.429], [2.705, 0.273, 18.256], [9.442, 3.997, 19.745], [9.39, 7.221, 17.795]]}, "structure_after_r2SCAN": {"cell_angstrom": [10.5, 10.5, 30.0], "elements": "O O O Si O Si Si Si Si O O O Si O O Si O O Si O Si O O Si O Si O Si O Si O O O O O Si O O Si O Si O O O O O O Si O O O O O O O Si O Si Si Si Si O Si O O O O O Si O O O O Hf O Hf Hf O O O O O O O O O Hf Hf O O O Hf O Hf O O O O Hf O Hf O O O Hf O Hf Hf O O O O Hf Hf Hf O Hf Hf O Hf O O O Hf Hf Hf O O O Hf O Hf O O O O O O O O Hf O O O Nb O O O O O O O O O O Lu Nb O O O Lu Nb Nb O O Nb Nb O O O", "tags": "10100111100101111100001100001000111111010101001000010001111010110101010022122122122221112121112222212211211121221221111211112212122111212111122211111111111111111111111111", "positions_angstrom": [[3.128, 5.421, 10.292], [8.64, 5.703, 7.742], [1.992, 9.712, 9.19], [5.654, 4.928, 6.932], [6.681, 10.021, 9.041], [5.944, 0.895, 9.252], [0.634, 5.177, 12.226], [3.458, 5.788, 11.867], [1.752, 4.931, 9.499], [6.353, 4.644, 8.378], [8.553, 8.902, 7.623], [10.393, 4.008, 13.069], [1.719, 0.686, 8.723], [6.898, 1.858, 10.058], [5.98, 0.629, 15.732], [9.326, 0.234, 11.384], [4.535, 0.624, 9.935], [0.21, 10.297, 12.048], [2.967, 1.622, 6.153], [2.766, 3.223, 5.842], [8.082, 9.222, 9.121], [2.188, 3.916, 8.211], [7.768, 8.092, 10.282], [9.699, 3.464, 14.392], [8.873, 7.211, 5.594], [7.969, 4.474, 8.588], [9.904, 9.843, 5.582], [2.728, 4.519, 6.796], [-0.126, 6.564, 12.633], [0.227, 0.651, 6.123], [0.451, 7.987, 6.964], [4.494, 1.259, 5.66], [6.675, 3.302, 12.039], [9.186, 10.217, 9.827], [8.282, 4.154, 10.15], [2.623, 8.309, 9.56], [2.022, 1.452, 10.18], [5.813, 9.086, 11.965], [8.563, 2.838, 6.2], [8.562, 0.053, 16.062], [8.208, 5.837, 6.171], [3.994, 2.304, 11.761], [2.876, 1.287, 7.748], [8.157, 9.921, 12.202], [8.455, 3.114, 7.814], [5.592, 3.574, 6.066], [2.155, 5.428, 12.764], [9.53, 8.482, 6.41], [0.432, 0.506, 7.739], [6.58, 5.996, 6.124], [1.726, 0.815, 5.461], [1.742, 7.771, 10.786], [4.114, 5.325, 7.057], [0.811, 6.047, 8.75], [7.326, 1.817, 5.785], [7.35, 8.555, 11.824], [3.315, 10.068, 11.886], [3.391, 1.005, 10.984], [4.318, 8.735, 11.568], [1.43, 6.865, 7.498], [5.117, 3.266, 12.467], [1.761, 5.754, 6.347], [7.785, 2.806, 10.963], [0.76, 4.521, 10.731], [8.563, 4.352, 5.515], [3.884, 7.324, 12.3], [5.712, 1.647, 7.899], [4.183, 8.416, 10.002], [5.797, 2.002, 6.328], [7.578, 7.403, 12.903], [2.737, 7.598, 8.128], [9.898, 2.016, 5.819], [8.214, 2.243, 22.496], [9.688, 9.242, 23.88], [5.185, 2.629, 13.997], [9.69, 2.242, 23.881], [1.85, 7.492, 22.777], [9.488, 0.628, 20.075], [0.484, 3.99, 24.248], [2.964, 5.742, 22.493], [1.525, 2.06, 18.388], [5.685, 5.744, 22.299], [8.543, 0.494, 24.309], [3.291, 3.992, 24.307], [8.212, 5.746, 22.497], [6.149, 3.198, 16.288], [7.819, 6.662, 19.032], [2.385, 4.138, 18.595], [0.483, 7.493, 24.251], [1.57, 0.321, 20.668], [5.684, 9.243, 22.3], [0.556, 2.144, 20.133], [1.868, 3.626, 20.548], [4.604, 6.955, 18.083], [0.437, 2.242, 22.293], [5.732, 0.492, 24.256], [2.966, 2.243, 22.492], [8.543, 7.495, 24.309], [4.438, 2.241, 23.883], [6.905, 3.36, 20.419], [7.101, 0.494, 22.784], [3.29, 0.493, 24.306], [0.913, 0.057, 16.106], [9.373, 4.715, 15.426], [7.102, 3.994, 22.783], [6.869, 0.657, 20.717], [0.737, 7.066, 18.498], [6.123, 9.392, 19.973], [0.434, 9.241, 22.294], [1.522, 8.155, 20.206], [0.435, 5.743, 22.294], [8.544, 3.995, 24.308], [10.168, 9.244, 20.32], [7.099, 7.494, 22.786], [1.853, 3.991, 22.777], [4.376, 0.36, 20.176], [9.677, 4.357, 17.555], [6.747, 9.392, 16.629], [4.551, 8.487, 16.59], [4.434, 9.242, 23.884], [4.368, 8.299, 19.728], [7.13, -0.184, 18.375], [6.005, 2.159, 18.516], [7.975, 1.857, 19.298], [1.852, 0.493, 22.777], [9.688, 5.743, 23.88], [5.846, 5.854, 19.249], [5.732, 3.992, 24.253], [1.406, 7.946, 16.71], [4.435, 5.741, 23.883], [5.687, 2.242, 22.299], [7.634, 1.884, 15.735], [10.573, 2.322, 15.164], [8.096, 8.144, 15.918], [3.29, 7.492, 24.305], [9.54, 7.395, 20.003], [0.483, 0.494, 24.248], [4.288, 3.832, 19.457], [10.281, 8.399, 14.654], [1.14, 3.913, 16.807], [5.146, 2.265, 20.352], [2.962, 9.243, 22.493], [8.212, 9.244, 22.496], [5.731, 7.492, 24.258], [10.015, 9.292, 16.242], [0.57, 5.109, 18.866], [8.627, 2.438, 17.342], [2.751, 6.231, 18.46], [7.141, 7.835, 20.639], [2.732, 2.474, 14.813], [4.901, 5.34, 16.965], [4.636, 4.816, 12.411], [3.405, 0.55, 16.167], [3.588, 3.02, 17.094], [2.553, 8.892, 14.344], [1.106, 8.539, 12.634], [2.77, 9.211, 16.057], [8.313, 2.686, 14.123], [7.677, 4.764, 18.104], [6.556, 7.958, 18.134], [8.902, 6.756, 14.329], [2.927, 9.601, 19.878], [4.516, 2.122, 15.66], [10.189, 9.071, 18.221], [9.007, 1.857, 11.473], [5.83, 4.161, 18.101], [1.631, 2.101, 16.244], [2.547, -0.768, 18.186], [9.517, 3.193, 19.485], [9.426, 6.442, 17.631]]}, "run_times": ["melt and quench of 2 cells with the learned potential PET-MAD, 64 runs (170 atoms): 2,197 to 5,024 s each on 4 vCPUs (AMD EPYC, Intel Xeon).", "r²SCAN relaxation, 128 runs (170 atoms): 110 to 1,292 s each on 16 vCPUs (AMD EPYC, Intel Xeon).", "HSE06 single point, 4 runs (170 atoms): 473 to 808 s each on 16 vCPUs (AMD EPYC, Intel Xeon)."]}